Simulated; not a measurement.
{"formula": "CsSb2S4", "space_group": "P-1", "property": "quasiparticle band gap", "method": {"name": "G₀W₀ from r²SCAN, without phonons or spin–orbit coupling, but for the values that name the coupling", "program": "dft", "known_error": "In our tests on 16 semiconductors with heavy atoms, none an oxide, G₀W₀ from r²SCAN missed the measured band gap by 0.2 eV on average without spin–orbit coupling, and by 0.13 with it."}, "notes": ["For the gap with spin–orbit coupling, each band edge is moved as the coupling moves it in r²SCAN.", "The DFT code gives the quasiparticle levels, and our own scripts extrapolate them in plane waves and k-points and interpolate them onto a denser mesh of k-points.", "Coordinates of k are in the reciprocal axes of the conventional cell."], "structure": {"cell": {"a": 6.383, "b": 6.738, "c": 9.598, "alpha": 80.46, "beta": 88.55, "gamma": 75.43}, "sites": [["Cs", "2i", 0.177, 0.1653, 0.0667], ["Sb", "2i", 0.1612, 0.1842, 0.5468], ["Sb", "2i", 0.4195, 0.5952, 0.6763], ["S", "2i", 0.0863, 0.4779, 0.7154], ["S", "2i", 0.2068, 0.8445, 0.4072], ["S", "2i", 0.3142, 0.928, 0.7644], ["S", "2i", 0.4084, 0.577, 0.0759]], "relaxed_in": "r²SCAN+rVV10", "starting_structure": "a calculated one from the Materials Project"}, "values": {"band_gap_eV": 2.13, "gap_type": "indirect", "valence_top_at": "zone-boundary point k = (0, 0, 0.5)", "conduction_bottom_at": "zone-boundary point k = (0.5, 0.5, 0)", "least_direct_gap_eV": 2.54, "least_direct_gap_at": "near k = (0.55, 0.27, 0.15)", "numerical_error_eV": 0.09, "quasiparticle_weight_at_valence_top": 0.75, "quasiparticle_weight_at_conduction_bottom": 0.78, "gap_between_the_same_states_in_r²SCAN_eV": 1.46, "gap_between_the_same_states_with_bare_exchange_eV": 7.0, "band_gap_with_spin_orbit_eV": 2.12, "least_direct_gap_with_spin_orbit_eV": 2.52}, "measured": ["Measured: band gap 2.05 eV (experimental gap quoted from McCarthy and Kanatzidis).", "Measured: optical gap 2.05 eV (at an unstated temperature)."], "ground_state": {"method": "r²SCAN+rVV10", "program": "dft", "energy_above_hull_meV_per_atom": 0, "band_gap_eV": 1.43, "band_gap_with_spin_orbit_eV": 1.42, "magnetic_order": "none"}, "notes_on_the_results": {"notes": ["G₀W₀ starts from r²SCAN without rVV10, whose gap on this structure is 1.46 eV.", "On 18 k-points, with the screening and the empty bands cut off at 100 eV, G₀W₀'s gap is an unconverged 2.04 eV. Extrapolating the mesh, from 8 and 18 points, changes that by −0.06 eV. Extrapolating the basis, by runs with harder PAW files and cutoffs of up to 260 eV on a coarser mesh, and by a remainder that is fitted to higher cutoffs in small cells, changes it by +0.15 eV. The numerical error is about ±0.09 eV, mostly from the basis.", "Spin–orbit coupling changes r²SCAN's gap by under 0.02 eV."]}, "run_times": {"this_property": ["G₀W₀@r²SCAN quasiparticle energies with their ground state, 4 runs (14 atoms): from 12 s (2 k-points, 957 bands, 100 eV screening cutoff) to 84 s (2 k-points, 1,971 bands, 165 eV screening cutoff) on 4 vCPUs (AMD EPYC), summing to 2.9 min.", "G₀W₀@r²SCAN quasiparticle energies with their ground state, 2 runs (14 atoms): 20 s (18 k-points, 957 bands, 100 eV screening cutoff) and 2.2 min (2 k-points, 3,825 bands, 260 eV screening cutoff) on 16 vCPUs (AMD EPYC).", "r²SCAN+rVV10 single point with band energies, 2 runs (14 atoms, 24 k-points): 8 s (bands at 1 k-point) and 15 s (bands at 10 k-points) on 4 vCPUs.", "r²SCAN single point (14 atoms, 24 k-points): 10 s on 4 vCPUs (AMD EPYC).", "r²SCAN single point (14 atoms, 120 k-points): 11 s on 16 vCPUs (AMD EPYC).", "r²SCAN single point with band energies, 3 runs (14 atoms, 24 k-points): from 6 s (bands at 1 k-point) to 16 s (bands at 115 k-points) on 16 vCPUs (AMD EPYC), summing to 33 s.", "r²SCAN single point with band energies, 2 runs (14 atoms, 24 k-points, bands at 15 k-points): 13 to 15 s each on 4 vCPUs (AMD EPYC).", "r²SCAN+SOC single point with band energies (14 atoms, 24 k-points, with a search for the band edges over many further k-points): 35 s on 16 vCPUs (AMD EPYC 9R45).", "Together these used 78 vCPU-minutes."]}}